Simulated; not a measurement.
{"formula": "La3ONS2", "space_group": "C2/m", "property": "point defect", "of": {"defect": "C on O's site"}, "method": {"name": "DD-RSH-CAM supercell at one k-point, with the atoms held where r²SCAN left them after a search in PBEsol, and corrected for its size", "program": "VASP 6.6.1, with our DFT code for the band gap and the permittivities, and pydefect 0.10.1 for the correction", "known_error": "Four deep acceptors' levels were 0.4 to 1.2 eV deeper than measured."}, "notes": ["Charges from +4 to −2 were calculated, in a supercell of 56 atoms whose images lie 10.0 Å apart. There, at one mean-value k-point, away from Γ, VASP relaxed 28 defect structures with PBEsol, and then, with r²SCAN, the best at each charge that the defect held. A relaxation stops, often at its first step in the second functional, once it is predicted to gain under 4 meV more in the first or 8 meV in the second, and that gain is counted. One that runs out of steps may have up to 50 meV left. The size correction (after Kumagai and Oba) uses a static permittivity of 15.0 to 19.7 by axis.", "In our tests on nine oxides of Zn, Cd or main-group metals, DD-RSH-CAM's gap was always wider than the measured one, by 0.7 eV on average. So this gap may be too wide, and levels may lie nearer one edge or both than is given.", "The remaining notes are on the crystal's structure and ground state.", "The gap in r²SCAN is typically 20 to 30% too narrow, by our tests."], "caution": "Some of these results are doubtful; see the notes after them.", "values": {"host_band_gap_eV": 3.42, "stable_charges": [4, 2, 1, -2], "further_charges_may_be_stable": true, "transition_levels": [{"charges": "+4/+2", "above_valence_band_eV": 2.17, "below_conduction_band_eV": 1.24}, {"charges": "+2/+1", "above_valence_band_eV": 2.62, "below_conduction_band_eV": 0.8}, {"charges": "+1/-2", "above_valence_band_eV": 2.75, "below_conduction_band_eV": 0.66}]}, "structure": {"cell": {"a": 15.88, "b": 4.091, "c": 10.07, "beta": 97.78}, "sites": [["La", "4i", 0.0447, 0, 0.2696], ["La", "4i", 0.2014, 0, 0.6706], ["La", "4i", 0.3854, 0, 0.0481], ["O", "4i", 0.4663, 0, 0.8565], ["N", "4i", 0.1013, 0, 0.8105], ["S", "4i", 0.2108, 0, 0.1552], ["S", "4i", 0.369, 0, 0.5235]], "relaxed_in": "r²SCAN", "starting_structure": "a calculated one, made by putting other elements into a structure from the Materials Project or the Crystallography Open Database and relaxing it with the learned potential PET-OMat"}, "ground_state": {"method": "r²SCAN", "program": "our DFT code", "energy_above_hull_meV_per_atom": 4, "magnetic_order": "none"}, "notes_on_the_results": {"notes": ["VASP then ran DD-RSH-CAM on seven of the defect's structures and on the perfect cell, with the atoms held. Those are the states that were stable in r²SCAN or might become so, and the hybrid hasn't tested any other charge. The valence-band top is the perfect cell's highest level, moved by r²SCAN's step from its k-point to the true top, and the gap of 3.4 eV is DD-RSH-CAM's by our DFT code. DD-RSH-CAM's share of exact exchange falls from 100% at short range to 18% at long range, which is the inverse of the crystal's electronic permittivity, and is half way between at 0.4 Å.", "As the Fermi level rises through the gap, the defect's charge goes from +4 to +2, then +1, then −2. (+4/+2) lies 2.17 eV above the valence-band top and 1.24 eV below the conduction-band bottom. It takes more than one electron at once (negative U), and there the charge +3 lies 0.19 eV higher. (+2/+1) lies 2.62 eV above the valence-band top and 0.80 eV below the conduction-band bottom. (+1/−2) lies 2.75 eV above the valence-band top and 0.66 eV below the conduction-band bottom. It takes more than one electron at once (negative U), and there the charge 0 lies 0.61 eV higher and −1 lies 0.02 eV higher.", "Counting from the valence-band top, the study from r²SCAN's energies, in HSE06's gap of 2.9 eV, has (+4/+2) at 1.70 eV; (+2/+1) at 2.20 eV; (+1/−1) at 2.30 eV; (−1/−2) at 2.31 eV. That puts (+4/+2) 1.22 eV, (+2/+1) 0.73 eV, (+1/−1) 0.63 eV and (−1/−2) 0.61 eV below HSE06's conduction-band bottom.", "At a charge of −2, it has 4 La at 2.36 to 2.41 Å, where O had 4 La at 2.40 to 2.46 Å. At a charge of +1, with one unpaired electron and 62% of the atoms' spin on one C, one N and one La, it has 1 N at 1.35 Å and 2 La at 2.43 Å, where O had 4 La at 2.40 to 2.46 Å (of which 2 La are now 2.88 to 3.09 Å away), and lies 1.0 Å off the site, and one N atom has moved 0.8 Å towards the defect's site. At a charge of +2, it has 1 N at 1.28 Å and 2 La at 2.45 to 2.48 Å, where O had 4 La at 2.40 to 2.46 Å (of which 2 La are now 2.94 to 3.25 Å away), and lies 1.0 Å off the site, and one N atom has moved 0.8 Å towards the defect's site. At a charge of +4, it has 2 N at 1.36 Å, where O had 4 La at 2.40 to 2.46 Å (of which 4 La are now 2.64 to 4.17 Å away), and lies 1.7 Å off the site, and 2 N atoms have moved 0.9 Å towards the defect's site.", "Much of the conduction-band bottom lies on La, whose 4f levels r²SCAN misplaces, so the defect's levels are less sure than usual. Not every starting structure settled in the search for a distortion that traps an electron at a charge of +2, so a lower state at a charge of +1 may have been missed.", "No charge more positive than +4 was calculated, though it may reach one, so a level may be missing. Only the nearest neighbours are listed, so longer bonds may be left out."]}, "run_times": {"this_property": ["Our DFT code, r²SCAN DFPT permittivity and Born charges with their ground state (14 atoms, 60 k-points, further k-points of its own for the field's response): 32 s on 16 vCPUs (AMD EPYC).", "Our DFT code, RPA@r²SCAN dielectric matrix at one q-point with its ground state (14 atoms, 3 k-points, 1,352 empty bands, 150 eV screening cutoff): 25 s on 16 vCPUs (Intel Xeon).", "Our DFT code, DD-RSH-CAM single point (14 atoms, 36 k-points): 2.2 min on 16 vCPUs (Intel Xeon).", "Our DFT code, DD-RSH-CAM's screened stand-in single point with band energies (14 atoms, 36 k-points, bands at 3 k-points): 3.1 min on 16 vCPUs (Intel Xeon).", "Our DFT code, r²SCAN single point (14 atoms, 36 k-points): 15 s on 4 vCPUs (Intel Xeon).", "Our DFT code, HSE06 single point with band energies (14 atoms, 36 k-points, bands at 3 k-points): 3.4 min on 16 vCPUs (Intel Xeon).", "Our DFT code, r²SCAN single point with band energies (14 atoms, 60 k-points, bands at 4 k-points): 25 s on 4 vCPUs (Intel Xeon).", "Our DFT code, r²SCAN DFPT Γ-point phonons, permittivity and Born charges with their ground state (14 atoms, 60 k-points, further k-points of its own for the field's response): 52 s on 16 vCPUs (AMD EPYC).", "pydefect, finite-size charge corrections, 42 runs: 2 to 4 s each on 4 vCPUs, summing to 1.7 min.", "Its runs, timed or not, include those on the perfect crystal, and the semilocal search for the defect's structures."]}}